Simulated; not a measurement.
{"formula": "Ca2TiO4", "space_group": "Pnma", "property": "vacancy", "of": {"defect": "Ti vacancy", "charge": 0}, "method": {"name": "r²SCAN supercell, relaxed in a fixed cell", "program": "dft", "known_error": "In 25 pure metals the vacancy's energy was 0.3 eV from the measured one on average and up to 1.1 eV off, and five vacancies other than O's in compounds with a gap were 0.2 to 1.1 eV too low; no alloy or metallic compound was checked, and of magnetic compounds only two oxides, whose O vacancies were 0.3 and 0.9 eV too high."}, "notes": ["It is in a supercell of 112 atoms that repeats every 12.7 Å.", "In the compound the chemical potential of Ti is at most its element's, and wherever it is lower, the vacancy costs less by as much.", "Only the neutral defect was calculated, though in a crystal with a gap a charged one may cost less.", "The remaining notes are on the crystal's structure and ground state.", "In a wide-gap oxide of Ti, V, Nb, Ta, Mo or W, the gap in r²SCAN is typically 0 to 15% below the measured edge of absorption, by our tests."], "caution": "Some of these results are doubtful; see the notes after them.", "values": {"formation_energy_with_its_atom_put_in_its_element_eV": 14.04, "element_as": "ω-Ti (space group P6/mmm, lower in r²SCAN than its usual form)", "change_of_net_moment_muB": 0.0}, "structure": {"cell": {"a": 11.356, "b": 6.754, "c": 5.39}, "sites": [["Ca", "4a", 0, 0, 0], ["Ca", "4c", 0.2223, 0.25, 0.4929], ["Ti", "4c", 0.4038, 0.25, 0.9351], ["O", "4c", 0.0479, 0.25, 0.7152], ["O", "4c", 0.4071, 0.25, 0.2755], ["O", "8d", 0.1633, 0.5397, 0.2802]], "relaxed_in": "r²SCAN", "starting_structure": "a guess, made by putting other elements into another crystal's structure, and relaxing or resizing it with learned potentials"}, "ground_state": {"method": "r²SCAN", "program": "dft", "energy_above_hull_meV_per_atom": 0, "magnetic_order": "none"}, "notes_on_the_results": {"notes": ["Those differ slightly, which adds to the error of any difference between the runs, and can by itself fail a check.", "With no atom moved, it would take 18.89 eV in a run without spin, and perhaps far less with spin.", "Relaxing moves the nearest atoms: 4 O by between 1.37 Å inwards and 1.38 Å outwards. The distances that shorten by 0.4 Å or more, to under 3.6 Å, are 1 Ca–Ti from 3.68 to 3.16 Å, 1 O–Ti from 3.84 to 2.13 Å, 1 O–O from 3.13 to 1.44 Å, 1 O–O from 2.79 to 1.47 Å, 1 Ca–O from 3.92 to 3.30 Å, 1 Ca–O from 4.31 to 3.32 Å and 9 more, which may include new bonds.", "The crystal's gap in r²SCAN is 4.76 eV, and the vacancy leaves 6.0 electrons in it, about 0.5 eV above the valence band, and 2.0 electrons in it, about 1.0 eV above the valence band, and 2.0 electrons in it, about 1.3 eV above the valence band, and 2.0 empty states in it, about 4.4 eV above the valence band. Further filled levels lie up to about 0.2 eV above the valence band.", "One Ca lies 7.5 Å away, about as far as the supercell reaches, yet its bond to one O, which is 7.8 Å from the defect, goes from 2.41 to 2.51 Å. So the distortion may be that of the defect and its copies together, and a lone one's may differ. A learned potential (PET-OMat) gave DFT its first guess. It also pushed the atoms around this vacancy to look for other minima, and the lowest that it reached in that way led DFT to a higher form. Nine further starting structures for DFT had a new bond or two between the vacancy's anions, or one anion moved into the empty site. One of the first kind gave the lowest form. Also relaxed: the same site from a pushed guess, 0.07 eV higher (its largest move is O's 1.83 Å, its shortest new contact is O–O at 1.46 Å and its highest filled level lies about 1.6 eV above the valence band); the same site from a starting structure with an anion in the empty site, 0.10 eV higher (its largest move is O's 1.86 Å, its shortest new contact is O–O at 1.46 Å and its highest filled level lies about 1.3 eV above the valence band); the same site from a starting structure with an anion in the empty site, 0.46 eV higher (its largest move is O's 1.64 Å, its shortest new contact is O–O at 1.46 Å and its highest filled level lies about 1.9 eV above the valence band); the same site from a starting structure with bonded anions, 0.63 eV higher; the same site from a starting structure with bonded anions, 0.65 eV higher; the same site from a starting structure with bonded anions, 1.00 eV higher; the same site from a starting structure with bonded anions, 1.29 eV higher; the same site from a starting structure with bonded anions, 1.40 eV higher; the same site from its first guess, 2.20 eV higher."]}, "run_times": {"this_property": ["The learned potential PET-OMat, relaxations of a supercell with a vacancy (111 atoms, 1 defect position): 82 s on 16 vCPUs (Intel Xeon).", "r²SCAN relaxation in a fixed cell, 14 runs (4 k-points): from 49 s (112 atoms, 5 steps) to 2.8 min (111 atoms, spin-polarised, 9 steps) on 16 vCPUs (AMD EPYC), summing to 21 min.", "r²SCAN single point, 26 runs (111 atoms): from 30 s (4 k-points) to 95 s (16 k-points) on 16 vCPUs (AMD EPYC), summing to 24 min.", "r²SCAN single point, 2 runs (28 atoms): 14 s (16 k-points) and 24 s (64 k-points) on 4 vCPUs (AMD EPYC).", "r²SCAN single point (111 atoms, 4 k-points, spin-polarised): 6.0 min on 16 vCPUs (AMD EPYC).", "Together these used 14 vCPU-hours.", "Its runs, timed or not, include those on the perfect crystal, but not any shared ones behind its element's energy."]}}